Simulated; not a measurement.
{"material": "amorphous As₂₄Se₃₉Te₃₇", "family": "selector and phase-change alloys", "design": {"base": "Se", "second": "As", "second_percent": 24, "third": "Te", "third_percent": 37, "fourth": null, "fourth_percent": 0}, "nominal_atomic_percent": {"As": 24.0, "Se": 39.0, "Te": 37.0}, "method": "One cell of this glass, which learned potentials quenched from the melt and DFT then relaxed. One cell's values scatter about the glass's. The melts were cooled under a load, which was chosen to bring six trial glasses near their measured densities. So fast a quench leaves more disorder than a real glass has, and the composition may really crystallise or unmix. VASP then calculated the cells in r²SCAN+rVV10 at one k-point, without spin. A cell counts as relaxed if no force is over 0.15 eV/Å. A learned potential proposes how the ions follow a strain or a field, and directions in which it slides are pinned. That can leave one cell's modulus a fifth too high. The moduli are Voigt's averages, an upper bound. Neighbours are counted within 0.4 Å of the sum of their covalent radii but not across four-membered rings, and their means are over the atoms. The mean bond length averages each kind of bond's median. The formation energy is from the elements' crystals and molecules, whose runs had their own cutoff and k-meshes, with no correction. The electrons' responses are plain r²SCAN's. The spectrum is of independent electrons on a finer mesh, with the empty bands raised by HSE06's shift. Tauc's line is fitted where α is 100,000 to 400,000 per cm. The index is at 1550 nm, from that spectrum alone. The index leaves out the defects' absorption, below the Tauc gap or under 0.25 eV in r²SCAN. A nearly gapless cell's index can be a fifth from the others'.", "check_against_measurements": {"summary": "Against measurements on chalcogenide films and glasses, this method's mean error, and its root-mean-square error in a change, were: density 3% low and 4% (32 cases, and 1 with no value); Young's modulus 14% low and 20% (32 cases); index 7% high and 11% (18 cases); dielectric constant κ 4% high and 24% (8 cases, and 2 with no value); Tauc gap 22% low and 29% (27 cases). Over amorphous materials of all sorts, they were 1% high and 2% for 50 bond lengths, and 1% high and 13% for 53 coordination numbers. Between like materials the Tauc gap did no better than predicting no change. There were too few cases to judge dielectric constant κ. No formation energy or thermal conductivity was compared.", "properties": {"density": {"bar": "met", "least_change_taken_as_resolved": "10%"}, "Young's modulus": {"bar": "missed, with an error in a change of 20%, against a bar of 13% and 44% for predicting no change", "least_change_taken_as_resolved": "22%"}, "refractive index": {"bar": "missed, with an error in a change of 11%, against a bar of 3.5% and 22% for predicting no change", "least_change_taken_as_resolved": "13%"}, "mean bond length": {"bar": "missed, with an error in a change of 2.7% among films, against a bar of 2% and 22% for predicting no change", "least_change_taken_as_resolved": "4%"}, "mean coordination number": {"bar": "missed, with an error in a change of 13% (15% among films), against a bar of 10% and 69% for predicting no change", "least_change_taken_as_resolved": "17%"}}, "failed": {"Tauc gap, between like materials": "an error in a change of 29%, against a bar of 9% and 24% for predicting no change"}}, "atoms_in_the_cell": {"As": 24, "Se": 39, "Te": 37}, "density_g_per_cm3": 4.901, "youngs_modulus_gpa": 14.939, "mean_coordination": 2.3, "mean_bond_length_angstrom": 2.556, "formation_energy_ev_per_atom": 0.035, "refractive_index": 3.349, "tauc_gap_ev": 1.055, "bulk_modulus_gpa": 12.795, "shear_modulus_gpa": 5.722, "hse06_gap_between_levels_at_gamma_ev": 1.29, "failures": ["It gave no response to a field. Its Born charges missed their sum rule by over 0.1 e an atom, as a stalled run's can, and it is left out."], "structure_from_the_learned_potential": {"cubic_cell_side_angstrom": 14.691, "positions_angstrom": {"As": [[7.368, 2.468, 4.712], [14.628, 2.54, 0.831], [0.427, 9.181, 3.71], [2.15, 7.541, 8.876], [0.92, 8.44, 1.37], [13.681, 13.886, 14.325], [13.534, 7.245, 13.418], [5.357, 5.889, 9.365], [10.13, 0.545, 14.359], [13.804, 3.788, 7.523], [10.6, 11.617, 13.822], [0.034, 10.591, 12.99], [3.074, 7.76, 5.647], [14.304, 1.788, 4.523], [1.851, 5.366, 14.28], [0.944, 0.287, 7.422], [11.049, 1.316, 7.679], [7.002, 12.356, 13.848], [13.885, 9.968, 8.447], [8.208, 3.923, 2.849], [12.215, 10.698, 4.726], [4.571, 3.9, 12.271], [7.557, 6.757, 4.898], [7.194, 0.377, 1.605]], "Se": [[5.783, 4.003, 5.693], [0.84, 7.185, 4.971], [6.466, 5.215, 11.484], [12.738, 8.678, 3.518], [0.501, 11.867, 9.281], [8.43, 6.827, 7.14], [9.163, 9.11, 12.068], [1.281, 2.677, 7.307], [4.038, 7.627, 10.382], [10.004, 5.129, 10.69], [3.034, 5.939, 7.245], [13.488, 12.543, 12.33], [14.131, 6.032, 10.0], [13.436, 1.054, 2.385], [2.179, 2.528, 1.703], [14.042, 11.06, 6.306], [6.43, 1.196, 7.74], [12.866, 5.412, 11.938], [2.534, 9.404, 7.389], [9.442, 5.413, 4.348], [5.789, 1.078, 3.443], [1.937, 6.311, 1.861], [9.879, 0.068, 9.346], [9.926, 13.578, 12.586], [12.634, 3.283, 5.399], [4.102, 5.835, 13.645], [10.419, 11.55, 7.382], [3.117, 12.245, 6.005], [6.672, 7.729, 8.408], [1.19, 7.21, 12.872], [8.626, 11.182, 0.501], [2.872, 9.773, 1.006], [13.895, 14.493, 5.78], [10.659, 9.564, 6.135], [5.631, 13.317, 0.945], [5.458, 10.52, 13.529], [9.658, 3.271, 7.28], [13.064, 9.141, 11.974], [3.079, 3.993, 10.301]], "Te": [[7.347, 11.884, 10.014], [8.28, 9.192, 3.898], [10.223, 0.433, 4.539], [11.526, 10.736, 9.539], [8.271, 3.779, 9.377], [5.105, 11.509, 8.454], [10.526, 7.321, 0.871], [5.878, 0.835, 11.433], [12.821, 2.185, 9.374], [12.012, 1.978, 13.218], [8.907, 12.893, 3.602], [8.174, 7.015, 14.256], [4.311, 5.105, 3.883], [2.17, 3.33, 4.171], [3.221, 11.024, 3.34], [11.219, 4.56, 0.017], [6.55, 10.314, 6.294], [8.122, 13.968, 7.61], [6.421, 6.445, 1.659], [5.939, 9.059, 2.391], [4.381, 0.453, 9.074], [13.627, 4.959, 1.436], [11.969, 12.603, 1.198], [6.769, 9.543, 11.493], [1.117, 12.877, 3.008], [1.13, 2.998, 11.588], [6.413, 12.753, 4.892], [1.401, 12.963, 0.274], [1.91, 10.751, 11.044], [3.804, 14.658, 13.121], [12.494, 6.709, 8.127], [3.142, 0.074, 5.979], [10.472, 7.598, 9.906], [1.637, 0.282, 11.421], [6.421, 2.542, 0.236], [8.7, 2.525, 13.314], [10.326, 2.394, 2.479]]}}, "structure_relaxed_by_dft": {"cubic_cell_side_angstrom": 14.816, "positions_angstrom": {"As": [[7.455, 2.567, 4.812], [14.638, 2.366, 0.938], [0.367, 9.301, 3.643], [2.162, 7.679, 8.699], [0.82, 8.497, 1.316], [14.078, 14.165, 14.002], [13.743, 7.36, 13.451], [5.381, 5.896, 9.148], [10.383, 14.769, 14.355], [13.952, 4.033, 7.6], [10.486, 11.361, 13.761], [0.018, 10.719, 12.971], [3.147, 7.887, 5.489], [14.543, 1.94, 4.698], [1.749, 5.469, 14.34], [0.971, 0.685, 7.744], [11.242, 1.459, 7.761], [7.059, 12.623, 14.227], [14.048, 10.088, 8.377], [8.252, 3.932, 2.848], [12.265, 10.764, 4.707], [4.404, 3.968, 12.238], [7.649, 6.834, 4.879], [7.152, 0.377, 1.819]], "Se": [[5.798, 4.128, 5.666], [0.857, 7.364, 4.966], [6.296, 5.243, 11.327], [12.835, 8.759, 3.425], [0.631, 11.908, 9.232], [8.544, 6.83, 7.129], [9.391, 9.569, 12.457], [1.368, 3.006, 7.249], [3.978, 7.478, 10.294], [10.027, 5.08, 10.939], [3.048, 6.052, 7.083], [13.64, 12.625, 12.169], [14.382, 6.116, 10.074], [13.644, 0.983, 2.691], [2.095, 2.64, 1.58], [14.12, 11.183, 6.228], [6.574, 1.488, 7.943], [13.228, 5.454, 11.997], [2.718, 9.548, 7.277], [9.533, 5.468, 4.274], [5.87, 0.997, 3.783], [1.761, 6.354, 1.827], [10.043, 0.25, 9.47], [9.983, 13.282, 12.421], [12.802, 3.399, 5.509], [4.118, 5.609, 13.998], [10.537, 11.731, 7.355], [2.598, 12.646, 5.998], [6.843, 7.749, 8.468], [1.334, 7.441, 12.986], [8.854, 11.636, 0.72], [2.846, 9.803, 1.005], [14.264, 14.764, 6.004], [10.678, 9.702, 6.134], [5.644, 13.289, 1.252], [5.622, 10.722, 13.691], [9.848, 3.41, 7.402], [13.11, 9.233, 12.052], [2.563, 4.385, 10.706]], "Te": [[7.394, 12.259, 10.004], [8.355, 9.289, 3.929], [10.268, 0.474, 4.611], [11.684, 10.85, 9.438], [8.37, 3.774, 9.468], [5.14, 11.373, 8.676], [10.697, 7.164, 0.318], [6.524, 0.416, 11.866], [13.082, 2.341, 9.437], [11.824, 1.66, 13.1], [8.869, 13.014, 3.952], [8.256, 6.48, 14.085], [4.359, 5.175, 3.808], [2.181, 3.415, 4.093], [3.471, 10.773, 3.286], [11.247, 4.31, 14.674], [6.568, 10.363, 6.442], [8.19, 14.32, 7.803], [6.667, 6.448, 1.51], [6.157, 9.065, 2.24], [4.766, 0.837, 9.718], [13.575, 4.758, 1.353], [12.239, 13.273, 0.861], [6.969, 9.919, 11.673], [1.762, 13.048, 3.507], [1.108, 2.722, 11.966], [6.372, 12.9, 5.237], [1.38, 12.93, 0.247], [1.883, 10.651, 11.015], [3.445, 14.373, 13.675], [12.508, 6.711, 8.316], [3.33, 0.173, 6.59], [10.556, 7.456, 10.071], [1.977, 0.134, 11.421], [5.977, 2.471, 0.729], [7.539, 2.578, 13.3], [10.222, 2.227, 2.37]]}}, "run_times": ["melt and quench on a learned NEP in LAMMPS, and an anneal on PET-MAD-S 1.6, 6 runs (100 atoms): 795 to 1,303 s each on 4 vCPUs (AMD EPYC).", "r²SCAN+rVV10 relaxation in VASP, 6 runs (100 atoms): 1,507 to 2,677 s each on 16 vCPUs (AMD EPYC, Intel Xeon).", "r²SCAN response to a field in VASP, 4 runs (100 atoms): 2,767 to 6,241 s each on 16 vCPUs (AMD EPYC, Intel Xeon).", "r²SCAN+rVV10 elastic constants in VASP, 5 runs (100 atoms): 811 to 1,173 s each on 16 vCPUs (AMD EPYC).", "HSE06 levels in VASP, 4 runs (100 atoms): 128 to 252 s each on 16 vCPUs (AMD EPYC).", "r²SCAN optical spectrum in VASP, 4 runs (100 atoms): 564 to 1,049 s each on 16 vCPUs (AMD EPYC).", "r²SCAN+rVV10 force constants in VASP, 3 runs (100 atoms): 536 to 718 s each on 16 vCPUs (AMD EPYC, Intel Xeon).", "r²SCAN+rVV10 elastic constants in VASP, with no result: 1,368 s on 16 vCPUs (AMD EPYC)."]}